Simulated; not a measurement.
{"formula": "Zr5Al3C", "space_group": "P6_3/mcm", "property": "core-level shift in X-ray photoemission", "of": {"line": "Al 2p", "reference": "aluminium, in space group 225"}, "method": {"name": "r²SCAN without spin–orbit coupling, with a core electron lifted to the Fermi level on one atom in a supercell of 108 atoms, and the valence electrons relaxed (ΔSCF). Our own script subtracts the reference crystal's result", "program": "VASP 6.6.1", "known_error": "In our tests on 43 lines of metals it missed the measured shifts by 0.3 eV on average, and Pd's and Pt's in intermetallics were about 0.6 too high."}, "notes": ["A positive shift is a higher binding energy than the reference's. The initial-state part is from the level's depth in the ground state, and the screening part is positive where the hole is screened less well than in the reference. Satellites, vibrations and surfaces are left out.", "The level's depth is from the crystal's own cell, and the screening part from two runs of the supercell with the same settings, with the hole and without. There the hole's atom is a species of its own, and the others may have softer PAW files.", "The reference was calculated at its measured structure."], "structure": {"cell": {"a": 8.317, "c": 5.628}, "sites": [["Zr", "4d", "1/3", "2/3", 0], ["Zr", "6g", 0.223, 0, 0.25], ["Al", "6g", 0.5992, 0, 0.25], ["C", "2b", 0, 0, 0]], "relaxed_in": "r²SCAN", "starting_structure": "a calculated one from the Materials Project"}, "values": {"binding_energy_from_the_fermi_level_eV": 71.16, "binding_energy_shift_eV": -1.54, "initial_state_part_eV": -1.57, "screening_part_eV": 0.02, "counted_from": "the Fermi level", "reference_counted_from": "the Fermi level"}, "ground_state": {"method": "r²SCAN", "program": "our DFT code", "energy_above_hull_meV_per_atom": 61, "magnetic_order": "none"}, "run_times": {"this_property": ["VASP, r²SCAN ground state with its core levels, 2 runs: 12 s (1 atom, 23×23×23 k-mesh) and 3.4 min (18 atoms, 324 k-points) on 16 vCPUs (AMD EPYC).", "VASP, r²SCAN ΔSCF core-level binding energy from a ground state and a core-hole run, 2 runs: 77 s (27 atoms, 4×4×4 k-mesh) and 47 min (108 atoms, 3×3×3 k-mesh) on 16 vCPUs (AMD EPYC).", "Together these used 14 vCPU-hours.", "Its runs, timed or not, include those on its reference."]}}